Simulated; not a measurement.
{"formula": "CaNb2O6", "space_group": "Pbcn", "property": "surface energy and band edges", "of": {"face": "(1 0 0)", "termination": "O, with Nb at 1.17 Å beneath it as cut"}, "method": {"name": "r²SCAN on a slab, with HSE06 for the band edges that are marked so", "program": "dft", "known_error": "In our tests on ten faces, ionisation energies were on average 0.4 eV off in HSE06 and 0.8 in r²SCAN, and up to 1.1 and 1.7 too low (MgO), and seven faces' affinities 0.3 and 0.4 eV off on average, and up to 0.9 and 1.2; the surface energy is untested."}, "notes": ["The band edges are the crystal's own, and leave out the face's states in the gap.", "The cut breaks 13.3 Nb–O (1.94 Å) bonds per nm², for the two new faces together.", "The slab is bare and stoichiometric. A learned potential (PET-OMat) chose its cut and starting positions, from which r²SCAN relaxed it, with its middle held. A reconstruction may have been missed.", "The remaining notes are on the crystal's structure and ground state.", "In a wide-gap oxide of Ti, V, Nb, Ta, Mo or W, the gap in r²SCAN is typically 0 to 15% below the measured edge of absorption, by our tests."], "structure": {"cell": {"a": 15.001, "b": 5.784, "c": 5.218}, "sites": [["Ca", "4c", 0, 0.2221, 0.25], ["Nb", "8d", 0.1651, 0.3138, 0.7009], ["O", "8d", 0.0884, 0.0986, 0.5954], ["O", "8d", 0.0997, 0.4304, 0.9916], ["O", "8d", 0.243, 0.3599, 0.3766]], "relaxed_in": "r²SCAN", "starting_structure": "a measured one from the Crystallography Open Database", "slab": {"atoms": 72, "thickness_A": 30.0, "surface_cell": {"a": 5.22, "b": 5.78, "gamma": 90.0}}}, "values": {"surface_energy_J_per_m2": 1.51, "ionisation_energy_eV": 8.22, "electron_affinity_eV": 3.99, "ionisation_energy_hse06_eV": 9.0, "electron_affinity_hse06_eV": 3.66, "gap_at_face_eV": 3.8, "filled_surface_states_above_valence_top_eV": 0.32, "empty_surface_states_below_conduction_bottom_eV": 0.11, "tensile_surface_stress_averaged_over_directions_N_per_m": -1.6, "outer_atoms_move_out_from_slab_middle_A": {"O": -0.08}}, "ground_state": {"method": "r²SCAN", "program": "dft", "energy_above_hull_meV_per_atom": 0, "magnetic_order": "none"}, "notes_on_the_results": {"notes": ["Another cut of this face gives 1.33 J/m²."]}, "run_times": {"this_property": ["The learned potential PET-OMat, first guess at the structure, which DFT may not use (36 atoms): 11 s on 4 vCPUs (Intel Xeon).", "The learned potential PET-OMat, screening and relaxations of candidate slabs, 4 runs: from 1.9 min (at most 128 atoms, 1 face) to 12 min (at most 128 atoms, 12 faces) on 16 vCPUs, summing to 21 min.", "r²SCAN relaxation in a fixed cell, 8 runs (cell with vacuum): from 86 s (36 atoms, 12 k-points, 7 steps) to 9.4 min (108 atoms, 8 k-points, 6 steps) on 16 vCPUs (AMD EPYC), summing to 34 min.", "r²SCAN single point, 10 runs (cell with vacuum): from 14 s (36 atoms, 9 k-points) to 2.0 min (108 atoms, 8 k-points) on 16 vCPUs, summing to 10 min.", "r²SCAN single point, 5 runs (36 atoms): from 36 s (32 k-points) to 73 s (16 k-points, cell with vacuum) on 4 vCPUs (AMD EPYC), summing to 3.9 min.", "r²SCAN single point with band energies, 4 runs (cell with vacuum): from 2.1 min (72 atoms, 16 k-points, bands at 38 k-points) to 6.4 min (108 atoms, 8 k-points, bands at 22 k-points) on 16 vCPUs (AMD EPYC), summing to 18 min.", "r²SCAN single point with band energies, 2 runs (36 atoms, bands at 1 k-point): 9 s (12 k-points) and 34 s (18 k-points) on 4 vCPUs (AMD EPYC).", "HSE06 single point with band energies (36 atoms, 12 k-points, bands at 1 k-point): 2.6 min on 16 vCPUs (AMD EPYC).", "HSE06 single point, 4 runs (cell with vacuum): from 3.9 min (36 atoms, 9 k-points) to 19 min (72 atoms, 3 k-points) on 16 vCPUs (AMD EPYC), summing to 35 min.", "Together these used 32 vCPU-hours.", "These runs were for 4 cuts of its faces together."]}}